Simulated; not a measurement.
{"formula": "Ba4Y2Fe2O11", "space_group": "Pmc2_1", "property": "band gap", "method": {"name": "HSE06, without phonons or spin–orbit coupling", "program": "dft", "known_error": "In our tests on 44 magnetic insulators of 3d metals, HSE06 missed the measured gap, mostly an edge of absorption, by 0.7 eV on average, and was usually too wide."}, "notes": ["The least direct gap is taken within one spin.", "Coordinates of k are in the reciprocal axes of the conventional cell.", "The remaining notes are on the crystal's structure and ground state.", "r²SCAN+U can choose the wrong magnetic order, or give one to a crystal that really has none."], "structure": {"cell": {"a": 8.117, "b": 12.127, "c": 6.06}, "sites": [["Ba", "4c", 0.2276, 0.1071, 0], ["Ba", "4c", 0.2378, 0.3685, 0.4735], ["Y", "2a", 0, 0.3738, 0.9747], ["Y", "2b", 0.5, 0.1253, 0.502], ["Fe", "2a", 0, 0.1379, 0.485], ["Fe", "2b", 0.5, 0.3408, 0.9761], ["O", "2a", 0, 0.0199, 0.2951], ["O", "2a", 0, 0.2364, 0.729], ["O", "2a", 0, 0.2534, 0.2499], ["O", "2a", 0, 0.4873, 0.698], ["O", "2b", 0.5, 0.0198, 0.7909], ["O", "2b", 0.5, 0.2529, 0.2154], ["O", "2b", 0.5, 0.2912, 0.6982], ["O", "4c", 0.2276, 0.1286, 0.5083], ["O", "4c", 0.2929, 0.3939, 0.9911]], "relaxed_in": "r²SCAN+U (U = 2.5 eV on Fe)", "starting_structure": "a measured one from the Crystallography Open Database"}, "values": {"band_gap_eV": 1.84, "gap_type": "between opposite spins", "valence_top_at": "zone-boundary point k = (0.5, 0, 0)", "conduction_bottom_at": "zone-boundary point k = (0.5, 0.5, 0)", "least_direct_gap_eV": 2.17, "least_direct_gap_at": "zone-boundary point k = (0, 0.5, 0)", "sizes_of_the_largest_moments_within_atomic_spheres_μB": {"Fe": 3.23, "O": 0.18}}, "ground_state": {"method": "r²SCAN+U", "program": "dft", "energy_above_hull_meV_per_atom": 12, "band_gap_eV": 0.66, "magnetic_order": "ferrimagnetic"}, "notes_on_the_results": {"notes": ["The valence top is in the spin of the positive moments, and the conduction bottom in the other.", "At their nearest, the two edges' k-points lie 0.26 Å⁻¹ apart."]}, "run_times": {"this_property": ["HSE06 single point with band energies (38 atoms, 18 k-points, bands at 10 k-points, spin-polarised): 3.1 min on 32 vCPUs (AMD EPYC)."]}}